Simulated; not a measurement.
{"formula": "PtCu15Zn4", "space_group": "P4/mmm", "property": "relaxed structure and formation energy", "method": {"name": "r²SCAN", "program": "dft", "known_error": "On alloys and other crystals with few anions or none in our tests, it missed measured formation enthalpies by 0.05 eV per atom and volumes by 1.5% on average. Its competing phases and elements may have used any of our builds. Put on one zero, their energies agreed within 0.13 meV per atom in nine of ten, but about one magnetic run in fifty ended in another state."}, "notes": ["A learned potential took the relaxation's first steps, and DFT finished it. No distortion of lower symmetry was looked for, except any that an order of spins or orbitals brings, so the crystal may be unstable against one.", "The values with spin–orbit coupling rest on a further run, with no atom moved. All the others leave it out.", "The hull is built from a list of measured and predicted phases of these elements, in the same method. Most of those were relaxed by a learned potential and then loosely by DFT, which in a few left the potential's cell as it was.", "In our tests the cohesive energies of 22 transition metals missed by 0.4 eV per atom on average, and a compound carries its elements' errors in proportion.", "The states at the Fermi level are averaged over about 0.1 eV.", "A label such as Cu1 counts that element's sites, in the structure's order.", "The formation energy is relative to fcc Pt, fcc Cu and hcp Zn.", "Our list of phases has no other structure of this formula, so none was compared."], "structure": {"cell": {"a": 3.649, "c": 18.078}, "sites": [["Pt", "1a", 0, 0, 0], ["Cu", "1c", 0.5, 0.5, 0], ["Cu", "2e", 0, 0.5, 0.5], ["Cu", "2h", 0.5, 0.5, 0.2032], ["Cu", "2h", 0.5, 0.5, 0.4013], ["Cu", "4i", 0, 0.5, 0.1032], ["Cu", "4i", 0, 0.5, 0.3015], ["Zn", "2g", 0, 0, 0.2011], ["Zn", "2g", 0, 0, 0.4004]], "relaxed_in": "r²SCAN", "before_relaxation": {"source": "a calculated one from the Alexandria database", "space_group": "P4/mmm", "cell": {"a": 3.667, "c": 18.649}, "sites": [["Pt", "1a", 0, 0, 0], ["Cu", "1c", 0.5, 0.5, 0], ["Cu", "2e", 0, 0.5, 0.5], ["Cu", "2h", 0.5, 0.5, 0.2025], ["Cu", "2h", 0.5, 0.5, 0.4013], ["Cu", "4i", 0, 0.5, 0.1023], ["Cu", "4i", 0, 0.5, 0.3011], ["Zn", "2g", 0, 0, 0.1999], ["Zn", "2g", 0, 0, 0.4]]}}, "values": {"formation_energy_eV_per_atom": -0.09, "energy_above_hull_meV_per_atom": 22, "cohesive_energy_eV_per_atom": 3.59, "band_gap_eV": 0.0, "states_at_fermi_level_per_eV_per_atom": 0.28, "unenhanced_sommerfeld_coefficient_mJ_per_K2_per_mol_of_atoms": 0.67, "density_g_per_cm3": 9.73, "volume_Å3_per_atom": 12.04, "magnetic_order": "none", "formation_energy_with_spin_orbit_eV_per_atom": -0.087, "band_gap_with_spin_orbit_eV": 0.0, "states_at_fermi_level_with_spin_orbit_per_eV_per_atom": 0.29, "dimensions_of_bonding": 3, "is_polar": false, "nearest_neighbours_Å": {"Cu–Zn": 2.54, "Cu–Cu": 2.55, "Pt–Cu": 2.58}, "neighbours": {"Pt": "12 Cu (4 at 2.58 and 8 at 2.61 Å) [cuboctahedron]", "Cu1": "4 Pt at 2.58 Å and 8 Cu at 2.61 Å [cuboctahedron]", "Cu2, Cu3, Cu4 and Cu6": "8 Cu at 2.55 to 2.58 Å and 4 Zn at 2.55 to 2.58 Å [cuboctahedron]", "Cu5": "2 Zn at 2.54 Å, 8 Cu (2 at 2.57, 4 at 2.58 and 2 at 2.61 Å) and 2 Pt at 2.61 Å [cuboctahedron]", "Zn1 and Zn2": "12 Cu at 2.54 to 2.58 Å [cuboctahedron]"}, "shortest_distances_of_other_pairs_Å": {"Zn–Zn": 3.6, "Pt–Zn": 3.63, "Pt–Pt": 3.65}, "lowest_mixture_of_other_formulas": [{"formula": "Cu3Zn", "space_group": "Pm-3m", "share_of_atoms": 0.6, "formation_energy_eV_per_atom": -0.076, "structure_is_by_analogy": true}, {"formula": "PtCu2Zn", "space_group": "P4/mmm", "share_of_atoms": 0.2, "formation_energy_eV_per_atom": -0.333, "structure_is_by_analogy": true}, {"formula": "Cu", "share_of_atoms": 0.2}], "energy_above_that_mixture_meV_per_atom": 22}, "notes_on_the_results": {"notes": ["No lower state came from starting with parallel spins."]}, "run_times": {"relaxation_and_ground_state": ["The learned potential PET-MAD, first guess at the structure, which DFT may not use (20 atoms): 9 s on 4 vCPUs (AMD EPYC).", "r²SCAN single point, 4 runs (20 atoms): from 28 s (128 k-points, light settings) to 47 s (128 k-points, spin-polarised, light settings) on 4 vCPUs (Intel Xeon), summing to 2.3 min.", "r²SCAN single point (20 atoms, 900 k-points): 47 s on 16 vCPUs (Intel Xeon).", "r²SCAN relaxation, 2 runs (20 atoms, 4 steps): 20 s (162 k-points) and 39 s (900 k-points) on 16 vCPUs (Intel Xeon).", "r²SCAN single point with band energies (20 atoms, 256 k-points, bands at 124 k-points): 18 s on 16 vCPUs (Intel Xeon).", "r²SCAN single point with density of states (20 atoms, 98 k-points, 784-point k-mesh for the density of states): 24 s on 16 vCPUs (Intel Xeon).", "r²SCAN+SOC single point with density of states (20 atoms, 98 k-points, 784-point k-mesh for the density of states): 1.7 min on 16 vCPUs (Intel Xeon).", "Together these used 77 vCPU-minutes."]}}